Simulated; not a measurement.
{"formula": "Al5C3N", "space_group": "P6_3/mmc", "property": "spin–orbit splittings at the band edges", "method": {"name": "r²SCAN with spin–orbit coupling", "program": "dft", "known_error": "In our tests on 11 semiconductors with no atom heavier than tellurium, r²SCAN's split-off energies were typically 5% under the measured ones (in Carrier and Wei, arXiv:cond-mat/0403409), while its gaps are usually too narrow, and its spin splittings have had only one test against measurement (Sakano et al., arXiv:1205.3005)."}, "notes": ["The bands, and so the gap, were made self-consistent with spin–orbit coupling, with no atom moved.", "The crystal has an inversion, which with time reversal keeps every level twofold, so no band's spins are split.", "The remaining notes are on the crystal's structure and ground state.", "A measured crystal that otherwise matches it is reported with a distortion to a lower symmetry, which the calculated one lacks.", "The gap in r²SCAN is typically 20 to 30% too narrow, by our tests."], "values": {"r²SCAN_gap_without_the_coupling_eV": 1.84, "r²SCAN_gap_with_the_coupling_eV": 1.84, "valence_top_at": "Γ", "conduction_bottom_at": "M", "valence_spin_splitting_meV": 0, "valence_spin_splitting_coefficient_α_eV_Å": 0, "conduction_spin_splitting_meV": 0, "conduction_spin_splitting_coefficient_α_eV_Å": 0}, "measured": ["Measured on Al5C3N (alloy, P63/mmc): band gap 2.2 eV."], "structure": {"cell": {"a": 3.328, "c": 20.805}, "sites": [["Al", "2c", "1/3", "2/3", 0.25], ["Al", "4e", 0, 0, 0.1541], ["Al", "4f", "1/3", "2/3", 0.0479], ["C", "2a", 0, 0, 0], ["C", "4f", "1/3", "2/3", 0.1401], ["N", "2b", 0, 0, 0.25]], "relaxed_in": "r²SCAN", "starting_structure": "a calculated one from the Alexandria database"}, "ground_state": {"method": "r²SCAN", "program": "dft", "energy_above_hull_meV_per_atom": 47, "magnetic_order": "none"}, "notes_on_the_results": {"notes": ["Without the coupling, neither edge is a threefold level that lies clear of the other bands, so no split-off energy is given."]}, "run_times": {"this_property": ["r²SCAN+SOC single point with band energies (18 atoms, 98 k-points, with a search for the band edges over many further k-points): 8 s on 16 vCPUs (AMD EPYC)."]}}